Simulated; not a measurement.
{"formula": "Zr8Co2Rh", "space_group": "C2/m", "property": "plasma frequency and Fermi velocity", "method": {"name": "r²SCAN", "program": "The DFT code and BoltzTraP2 26.3.1", "known_error": "In our tests on 28 metals, its plasma frequencies missed the measured ones by 13% in the median and were mostly too high, most of all in the magnets Fe and FeSn, at 1.7 and 2.6 times the measured."}, "notes": ["BoltzTraP2 interpolated the bands from 2118 irreducible k-points. The sums over the Fermi surface are at 300 K, without spin–orbit coupling. The plasma frequency is Drude's, unscreened. All electrons are taken to have one mean free path λ, which isn't calculated. Correlations that make electrons heavier are left out.", "The remaining notes are on the crystal's structure and ground state.", "r²SCAN puts the magnetic metals Cr, Fe and Co too low in energy beside many of their compounds, so one that has been made can seem unstable, most of all where that element is among its competing phases."], "structure": {"cell": {"a": 16.637, "b": 4.648, "c": 5.999, "beta": 110.15}, "sites": [["Zr", "4i", 0.0927, 0, 0.4782], ["Zr", "4i", 0.1777, 0, 0.0135], ["Zr", "4i", 0.2997, 0, 0.6535], ["Zr", "4i", 0.4686, 0, 0.2234], ["Co", "4i", 0.3312, 0, 0.2624], ["Rh", "2a", 0, 0, 0]], "relaxed_in": "r²SCAN", "starting_structure": "a calculated one from the Alexandria database"}, "values": {"plasma_frequency_eV": 2.26, "rms_fermi_velocity_1e5_m_per_s": 2.46, "resistivity_times_mean_free_path_1e-16_ohm_m2": 25.7, "lowest_plasma_frequency_eV": 2.02, "highest_plasma_frequency_eV": 2.45, "resistivity_times_mean_free_path_along_best_axis_1e-16_ohm_m2": 23.3, "resistivity_times_mean_free_path_along_worst_axis_1e-16_ohm_m2": 31.0}, "ground_state": {"method": "r²SCAN", "program": "dft", "energy_above_hull_meV_per_atom": 66, "magnetic_order": "none"}, "notes_on_the_results": {"notes": ["The plasma frequency is 2.45 eV at 19° from [10−1], 2.28 along b and 2.02 at 33° from [101], with a root mean square of 2.26. On their own k-mesh, these sums have 0.64 states per eV and atom at the Fermi level.", "The resistivity times λ is 23.3 × 10⁻¹⁶ Ω m² along b, 24.1 at 10° from [10−1] and 31.0 at 27° from the normal to the ab plane, with a harmonic mean of 25.7."]}, "run_times": {"this_property": ["r²SCAN single point with band energies, 8 runs (11 atoms, 243 k-points): from 12 s (bands at 94 k-points) to 34 s (bands at 1,059 k-points) on 16 vCPUs (AMD EPYC), summing to 2.9 min.", "BoltzTraP2, band interpolation and Boltzmann transport, 4 runs (11 atoms): from 3 s (8 bands, 94 irreducible k-points) to 23 s (9 bands, 2,118 irreducible k-points) on 4 vCPUs (AMD EPYC), summing to 34 s.", "Together these used 49 vCPU-minutes."]}}